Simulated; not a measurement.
{"formula": "RbAgHfF6", "space_group": "P-31c", "property": "relaxed structure and formation energy", "method": {"name": "r²SCAN", "program": "dft", "known_error": "On oxides and halides in our tests, it missed measured formation enthalpies by 0.07 eV per atom and volumes by 1% on average. Its competing phases and elements may have used any of our builds. Put on one zero, their energies agreed within 0.13 meV per atom in nine of ten, but about one magnetic run in fifty ended in another state."}, "notes": ["A learned potential took the relaxation's first steps, and DFT finished it. No distortion of lower symmetry was looked for, except any that an order of spins or orbitals brings, so the crystal may be unstable against one.", "The values with spin–orbit coupling rest on a further run, with no atom moved. All the others leave it out.", "The hull is built from a list of measured and predicted phases of these elements, in the same method. Most of those were relaxed by a learned potential and then loosely by DFT, which in a few left the potential's cell as it was.", "In our tests the cohesive energies of 22 transition metals missed by 0.4 eV per atom on average, and a compound carries its elements' errors in proportion.", "The formation energy is relative to bcc Rb, fcc Ag, hcp Hf and F₂ molecules.", "Our list of phases has no other structure of this formula, so none was compared.", "r²SCAN puts Cu's and Ag's filled d levels too high, so such a compound's gap is typically 1 to 2 eV too narrow, and can close.", "With spin–orbit coupling a gap in r²SCAN is usually too narrow, so it needn't be nearer the real one than the gap without."], "values": {"formation_energy_eV_per_atom": -3.213, "energy_above_hull_meV_per_atom": 46, "cohesive_energy_eV_per_atom": 4.91, "band_gap_eV": 3.85, "gap_is_direct": true, "least_direct_gap_eV": 3.85, "density_g_per_cm3": 4.49, "volume_Å3_per_atom": 19.96, "magnetic_order": "none", "formation_energy_with_spin_orbit_eV_per_atom": -3.21, "band_gap_with_spin_orbit_eV": 3.75, "least_direct_gap_with_spin_orbit_eV": 3.75, "dimensions_of_bonding": 3, "is_polar": false, "nearest_neighbours_Å": {"Hf–F": 2.01, "Ag–F": 2.47, "Rb–F": 2.83}, "neighbours": {"Rb": "6 F at 2.83 Å [RbF₆ octahedron]", "Ag": "6 F at 2.47 Å", "Hf": "6 F at 2.01 Å [HfF₆ octahedron]", "F": "1 Hf at 2.01 Å, 1 Ag at 2.47 Å (Hf–F–Ag 103°) and 1 Rb at 2.83 Å"}, "shortest_distances_of_other_pairs_Å": {"Ag–Hf": 3.52}, "lowest_mixture_of_other_formulas": [{"formula": "RbHfF5", "space_group": "Cmce", "share_of_atoms": 0.778, "formation_energy_eV_per_atom": -3.859, "structure_is_from": "the Materials Project"}, {"formula": "AgF", "space_group": "P6_3/mmc", "share_of_atoms": 0.222, "formation_energy_eV_per_atom": -1.159, "structure_is_from": "our own calculations"}], "energy_above_that_mixture_meV_per_atom": 46}, "structure": {"cell": {"a": 6.095, "c": 11.169}, "sites": [["Rb", "2b", 0, 0, 0], ["Ag", "2c", "1/3", "2/3", 0.25], ["Hf", "2d", "2/3", "1/3", 0.25], ["F", "12i", 0.0558, 0.4014, 0.6484]], "relaxed_in": "r²SCAN", "before_relaxation": {"source": "a calculated one from the Alexandria database", "space_group": "P-31c", "cell": {"a": 6.218, "c": 10.957}, "sites": [["Rb", "2b", 0, 0, 0], ["Ag", "2c", "1/3", "2/3", 0.25], ["Hf", "2d", "2/3", "1/3", 0.25], ["F", "12i", 0.0594, 0.4051, 0.6465]]}}, "notes_on_the_results": {"notes": ["Through its 6 F, Ag shares edges with 3 Hf. Through its 6 F, Hf shares edges with 3 Ag. That count leaves out Rb.", "The AgF in the mixture lies 20 meV per atom below a measured form, which is in space group Fm-3m (COD 9008598).", "No moments survive from a start with parallel spins.", "The band gap is direct, at Γ."]}, "run_times": {"relaxation_and_ground_state": ["The learned potential PET-MAD, first guess at the structure, which DFT may not use (18 atoms): 11 s on 4 vCPUs (Intel Xeon).", "r²SCAN single point, 3 runs (18 atoms): from 16 s (144 k-points) to 26 s (32 k-points, spin-polarised) on 4 vCPUs (Intel Xeon), summing to 64 s.", "r²SCAN relaxation (18 atoms, 32 k-points, 7 steps): 34 s on 4 vCPUs (Intel Xeon).", "r²SCAN single point with band energies (18 atoms, 32 k-points, bands at 38 k-points): 10 s on 16 vCPUs (Intel Xeon).", "r²SCAN single point with band energies (18 atoms, 32 k-points, bands at 3 k-points): 12 s on 4 vCPUs (Intel Xeon).", "r²SCAN+SOC single point with band energies, 2 runs (18 atoms, 32 k-points): 10 s (bands at 6 k-points) and 12 s (with a search for the band edges over many further k-points) on 16 vCPUs (Intel Xeon).", "Together these used 17 vCPU-minutes."]}}